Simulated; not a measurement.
{"material": "amorphous Hf₀.₉Mg₀.₁O₁.₉ on 4H-SiC", "family": "amorphous insulators on GaN and silicon carbide", "design": {"channel": "4H-SiC", "host": "Hf", "guest": "Mg", "share": 0.1, "nitrogen": 0}, "what": "one cell of amorphous Hf₀.₉Mg₀.₁O₁.₉", "formula": "Hf32Mg4O68", "method": "Quenched from the melt with the learned potential PET-MAD, which also gave the vibrations, and relaxed with its cell in r²SCAN (our DFT code). The gap with vibrations is from one snapshot, so its difference from the gap at rest is noisy. A gap is at Γ. It passes over one filled level for every 20 anions, and up to as many empty ones that are spread over fewer than ten atoms. The optical permittivity is from r²SCAN in VASP.", "check_against_measurements": {"summary": "Barriers for holes were compared with 18 photoemission values from three groups, mostly of simple oxides on GaN. A change of insulator within one group's values was 0.63 eV off, against 1.03 eV for predicting no change, but among the metal oxides alone it was hardly better than predicting no change. Barriers for electrons failed the same check (1.6 eV off, no better than no change), and oxynitrides, the interface's own dipole and the other properties are unchecked.", "properties": {"barrier for holes": {"bar": "missed, with an error in a change of 0.63 eV, where 0.5 was allowed and predicting no change gives 1.03", "least_change_taken_as_resolved": "0.65 eV"}}, "failed": {"barrier for electrons": "an error in a change of 1.63 eV, against a bar of 0.50 and 1.60 for predicting no change"}}, "known_limit": "Against 12 measured cases on GaN and SiC, ten of this method's conduction edges were within about 0.8 eV, as often high as low. MgO's was about 3 eV too low, and that of an oxide of Al and Ti 1.5 eV too high. So a change in the barrier for electrons between insulators was no better than predicting none.", "caveats": ["By our own rule, a cell is partly crystallised if its cations' strongest Bragg peak is over half a perfect crystal's. Glassy ones have 0.15 to 0.4 of it, and some lie between.", "The hybrid's gaps of these glasses can miss those of real films by about 2 eV either way. Silica's is 9.9 eV against a measured 8.9 (Afanas'ev and Stesmans, 2000), and MgO's barriers on GaN are 2.3 eV for holes and 0.1 for electrons, against a measured 1.2 and 2.8 (Supardan and colleagues, 2019)."], "quench_ps": 13.8, "partly_crystallised": false, "density_g_cm3": 8.368, "optical_permittivity_zz": 3.927, "gap_ev": {"r2scan": 4.786, "hse06": 5.862, "dielectric_dependent_pbe0": 6.663, "dielectric_dependent_pbe0_with_vibrations": 6.175}, "cations": {"Hf": {"anions_around": 6.469, "median_bond_angstrom": 2.105}, "Mg": {"anions_around": 4.75, "median_bond_angstrom": 2.038}}, "largest_force_left_ev_angstrom": 0.122, "structure_from_learned_potential": {"lattice_angstrom": [[10.969, 0.0, 0.0], [0.0, 10.969, 0.0], [0.0, 0.0, 10.969]], "sites_fractional": [["Hf", 0.716, 0.8224, 0.0424], ["Hf", 0.14, 0.0584, 0.4662], ["O", 0.2904, 0.0034, 0.7201], ["O", 0.1634, 0.8431, 0.0588], ["O", 0.2472, 0.0548, 0.9518], ["O", 0.049, 0.6162, 0.051], ["O", 0.8462, 0.1637, 0.1474], ["Hf", 0.7263, 0.6273, 0.2713], ["O", 0.8118, 0.2509, 0.3563], ["Mg", 0.3392, 0.4052, 0.9846], ["Hf", 0.4977, 0.8605, 0.2518], ["O", 0.2079, 0.5454, 0.3429], ["Mg", 0.8677, 0.4215, 0.7086], ["Hf", 0.3964, 0.9337, 0.5439], ["Hf", 0.2643, 0.6859, 0.456], ["Hf", 0.6373, 0.9764, 0.8032], ["O", 0.2241, 0.4608, 0.853], ["O", 0.5387, 0.4314, 0.2351], ["O", 0.5795, 0.6892, 0.1868], ["O", 0.7589, 0.4874, 0.8585], ["O", 0.7475, 0.0902, 0.735], ["Hf", 0.383, 0.15, 0.7993], ["Hf", 0.9396, 0.5931, 0.491], ["O", 0.7432, 0.844, 0.853], ["Hf", 0.431, 0.1733, 0.3586], ["O", 0.8535, 0.7121, 0.3765], ["O", 0.6373, 0.6737, 0.9445], ["Hf", 0.7329, 0.6694, 0.7753], ["O", 0.5254, 0.027, 0.6544], ["O", 0.7072, 0.0315, 0.9851], ["O", 0.6873, 0.9211, 0.2183], ["O", 0.2086, 0.8726, 0.5309], ["O", 0.36, 0.2563, 0.2119], ["O", 0.7824, 0.4548, 0.2044], ["Hf", 0.2276, 0.1453, 0.1287], ["O", 0.6269, 0.7663, 0.3964], ["Hf", 0.0515, 0.9093, 0.2155], ["Hf", 0.5587, 0.6493, 0.5281], ["O", 0.0257, 0.9194, 0.8331], ["O", 0.4192, 0.2428, 0.9589], ["O", 0.7239, 0.3296, 0.6702], ["O", 0.4985, 0.0025, 0.389], ["Hf", 0.1265, 0.068, 0.7917], ["Hf", 0.9287, 0.3263, 0.224], ["O", 0.3939, 0.025, 0.1485], ["O", 0.6775, 0.7852, 0.6255], ["O", 0.1277, 0.7714, 0.3003], ["Hf", 0.0913, 0.3321, 0.9063], ["O", 0.3603, 0.7694, 0.1478], ["O", 0.9918, 0.4632, 0.8277], ["O", 0.3359, 0.5337, 0.1165], ["O", 0.9887, 0.174, 0.8722], ["O", 0.9099, 0.889, 0.0565], ["Hf", 0.0704, 0.8348, 0.6539], ["O", 0.3764, 0.8173, 0.3867], ["Hf", 0.0358, 0.7707, 0.9466], ["Hf", 0.5591, 0.1551, 0.0448], ["O", 0.8361, 0.5818, 0.6362], ["O", 0.8125, 0.6745, 0.1154], ["O", 0.379, 0.7447, 0.9002], ["Hf", 0.6648, 0.3627, 0.3374], ["O", 0.0988, 0.2839, 0.2642], ["O", 0.4284, 0.5811, 0.4158], ["Hf", 0.8991, 0.072, 0.0004], ["O", 0.3137, 0.0995, 0.4882], ["O", 0.5338, 0.8594, 0.0475], ["O", 0.957, 0.3705, 0.0456], ["O", 0.0797, 0.2174, 0.5002], ["O", 0.0429, 0.4464, 0.5877], ["Hf", 0.4727, 0.6511, 0.0316], ["Hf", 0.7736, 0.8579, 0.4803], ["Hf", 0.3484, 0.8995, 0.0056], ["O", 0.1236, 0.7131, 0.7893], ["O", 0.9661, 0.4593, 0.3642], ["O", 0.6026, 0.1773, 0.2299], ["O", 0.653, 0.2791, 0.9586], ["O", 0.7295, 0.0401, 0.4779], ["O", 0.5624, 0.2591, 0.4558], ["O", 0.6835, 0.5221, 0.428], ["O", 0.2912, 0.5773, 0.6248], ["O", 0.5789, 0.5706, 0.698], ["O", 0.3128, 0.3341, 0.4186], ["Hf", 0.65, 0.178, 0.6077], ["Hf", 0.1291, 0.3709, 0.4275], ["Hf", 0.1401, 0.5432, 0.7167], ["Mg", 0.4086, 0.633, 0.7573], ["O", 0.211, 0.2322, 0.7856], ["O", 0.4863, 0.0306, 0.9016], ["O", 0.8903, 0.6782, 0.8799], ["O", 0.9097, 0.8167, 0.588], ["O", 0.0554, 0.0202, 0.6279], ["O", 0.4306, 0.7614, 0.609], ["Hf", 0.3676, 0.4536, 0.2854], ["Hf", 0.8841, 0.5362, 0.0016], ["O", 0.0557, 0.0706, 0.0954], ["O", 0.1986, 0.3029, 0.0438], ["Hf", 0.7615, 0.0757, 0.2941], ["O", 0.5104, 0.2565, 0.7205], ["Hf", 0.6043, 0.391, 0.8239], ["Mg", 0.1966, 0.6642, 0.1664], ["O", 0.0922, 0.672, 0.5503], ["O", 0.9162, 0.9675, 0.3332], ["O", 0.4739, 0.4997, 0.906], ["O", 0.173, 0.0322, 0.2858]]}, "structure_after_r2scan": {"lattice_angstrom": [[11.662, -0.078, 0.36], [-0.078, 10.768, -0.185], [0.36, -0.185, 10.914]], "sites_fractional": [["Hf", 0.7285, 0.8087, 0.0321], ["Hf", 0.1838, 0.0538, 0.4541], ["O", 0.3234, 0.0037, 0.7397], ["O", 0.1121, 0.7934, 0.0885], ["O", 0.2557, 0.0405, 0.9819], ["O", 0.006, 0.5636, 0.9945], ["O", 0.8397, 0.1448, 0.1532], ["Hf", 0.7069, 0.6374, 0.2871], ["O", 0.7791, 0.2575, 0.357], ["Mg", 0.3405, 0.3969, 0.9739], ["Hf", 0.5078, 0.8593, 0.2522], ["O", 0.2517, 0.6352, 0.3384], ["Mg", 0.8834, 0.4185, 0.6766], ["Hf", 0.4079, 0.9492, 0.5708], ["Hf", 0.2947, 0.7016, 0.5009], ["Hf", 0.6528, 0.9722, 0.7831], ["O", 0.2115, 0.4952, 0.8604], ["O", 0.4733, 0.349, 0.2727], ["O", 0.5457, 0.6585, 0.2139], ["O", 0.7862, 0.4869, 0.8287], ["O", 0.7521, 0.0944, 0.7149], ["Hf", 0.4151, 0.1589, 0.8032], ["Hf", 0.9785, 0.6183, 0.4465], ["O", 0.7178, 0.8256, 0.8496], ["Hf", 0.441, 0.1566, 0.3131], ["O", 0.8258, 0.6921, 0.4086], ["O", 0.6579, 0.6187, 0.9815], ["Hf", 0.7655, 0.6661, 0.7516], ["O", 0.5373, 0.0405, 0.6565], ["O", 0.7264, 0.0442, 0.9605], ["O", 0.683, 0.9074, 0.1939], ["O", 0.2323, 0.8806, 0.5549], ["O", 0.2687, 0.1417, 0.271], ["O", 0.7457, 0.4551, 0.2], ["Hf", 0.1765, 0.1572, 0.1257], ["O", 0.6291, 0.7787, 0.4037], ["Hf", 0.0008, 0.8842, 0.2233], ["Hf", 0.567, 0.6651, 0.5441], ["O", 0.0434, 0.9273, 0.8463], ["O", 0.4376, 0.2397, 0.9703], ["O", 0.734, 0.3435, 0.6466], ["O", 0.546, 0.0167, 0.3569], ["Hf", 0.1624, 0.0825, 0.8137], ["Hf", 0.8893, 0.324, 0.218], ["O", 0.4575, 0.0365, 0.147], ["O", 0.6876, 0.8042, 0.6319], ["O", 0.0353, 0.7247, 0.3089], ["Hf", 0.0753, 0.3917, 0.9383], ["O", 0.3566, 0.8119, 0.1575], ["O", 0.0202, 0.4045, 0.7702], ["O", 0.3703, 0.5259, 0.1094], ["O", 0.0367, 0.1818, 0.9183], ["O", 0.8974, 0.8859, 0.0465], ["Hf", 0.0742, 0.8546, 0.6598], ["O", 0.3959, 0.8412, 0.4037], ["Hf", 0.0206, 0.755, 0.9483], ["Hf", 0.5886, 0.1633, 0.0263], ["O", 0.8864, 0.603, 0.629], ["O", 0.8087, 0.6804, 0.1386], ["O", 0.384, 0.7452, 0.9143], ["Hf", 0.6344, 0.3563, 0.3348], ["O", 0.0493, 0.2617, 0.23], ["O", 0.4373, 0.5882, 0.4486], ["Hf", 0.911, 0.0684, 0.0007], ["O", 0.3508, 0.0985, 0.479], ["O", 0.5488, 0.8282, 0.0424], ["O", 0.9104, 0.3643, 0.0387], ["O", 0.0852, 0.1962, 0.471], ["O", 0.0551, 0.4607, 0.5378], ["Hf", 0.4866, 0.6436, 0.0254], ["Hf", 0.7905, 0.8672, 0.4866], ["Hf", 0.3873, 0.9147, 0.0076], ["O", 0.0978, 0.7093, 0.7826], ["O", 0.9603, 0.4608, 0.334], ["O", 0.6177, 0.1922, 0.2055], ["O", 0.6571, 0.3148, 0.9525], ["O", 0.7282, 0.0436, 0.4797], ["O", 0.559, 0.2393, 0.454], ["O", 0.6475, 0.5214, 0.4233], ["O", 0.2872, 0.5763, 0.6417], ["O", 0.6195, 0.5781, 0.6956], ["O", 0.2594, 0.3895, 0.3549], ["Hf", 0.659, 0.1879, 0.5934], ["Hf", 0.1003, 0.3505, 0.3891], ["Hf", 0.1249, 0.5418, 0.6941], ["Mg", 0.3496, 0.6038, 0.802], ["O", 0.2622, 0.2347, 0.8], ["O", 0.5111, 0.0264, 0.898], ["O", 0.8622, 0.6925, 0.9056], ["O", 0.9304, 0.8586, 0.5788], ["O", 0.11, 0.0426, 0.6447], ["O", 0.4375, 0.7697, 0.6215], ["Hf", 0.3758, 0.5067, 0.2914], ["Hf", 0.8252, 0.528, 0.0096], ["O", 0.0418, 0.0406, 0.1167], ["O", 0.198, 0.3194, 0.0443], ["Hf", 0.724, 0.065, 0.2951], ["O", 0.5319, 0.2735, 0.7216], ["Hf", 0.6202, 0.4129, 0.8063], ["Mg", 0.2048, 0.752, 0.2254], ["O", 0.1113, 0.6874, 0.5533], ["O", 0.8606, 0.9405, 0.3222], ["O", 0.4679, 0.5012, 0.8813], ["O", 0.1286, 0.9436, 0.3231]]}, "run_times": ["r²SCAN and HSE06 on the channel's crystal in our DFT code (8 atoms): 8 s on 16 vCPUs (Intel Xeon).", "melt, quench and vibrations of the glass with PET-MAD, 6 runs (104 atoms): 1,799 to 2,653 s each on 4 vCPUs (AMD EPYC).", "r²SCAN relaxation of the glass in our DFT code, 6 runs (104 atoms): 200 to 712 s each on 16 vCPUs (AMD EPYC).", "levels of the glass in our DFT code, once with HSE06 and twice with dielectric-dependent PBE0, 6 runs (104 atoms): 451 to 629 s each on 16 vCPUs (AMD EPYC).", "melt and quench of the insulator on the channel with PET-MAD, 10 runs (273 atoms): 1,265 to 5,792 s each on 16 vCPUs (AMD EPYC).", "r²SCAN relaxation of the stack in our DFT code, 10 runs (369 atoms): 185 to 713 s each on 16 vCPUs (AMD EPYC, Intel Xeon)."]}